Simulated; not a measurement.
{"formula": "C16H14N4O3S", "space_group": "P-1", "property": "spin–orbit splittings at the band edges", "method": {"name": "r²SCAN with spin–orbit coupling", "program": "dft", "known_error": "In our tests on 11 semiconductors with no atom heavier than tellurium, r²SCAN's split-off energies were typically 5% under the measured ones (in Carrier and Wei, arXiv:cond-mat/0403409), while its gaps are usually too narrow, and its spin splittings have had only one test against measurement (Sakano et al., arXiv:1205.3005)."}, "notes": ["The bands, and so the gap, were made self-consistent with spin–orbit coupling, with no atom moved.", "The crystal has an inversion, which with time reversal keeps every level twofold, so no band's spins are split.", "Coordinates of k are in the reciprocal axes of the conventional cell."], "caution": "The crystal's structure or ground state is in some doubt; see the notes after the results.", "structure": {"cell": {"a": 7.515, "b": 8.007, "c": 14.161, "alpha": 93.78, "beta": 105.31, "gamma": 114.81}, "sites": [["C", "2i", 0.1727, 0.0817, 0.2589], ["C", "2i", 0.161, 0.6321, 0.1852], ["C", "2i", 0.1853, 0.9138, 0.2677], ["C", "2i", 0.2077, 0.2034, 0.3429], ["C", "2i", 0.2314, 0.8683, 0.3618], ["C", "2i", 0.2536, 0.1598, 0.4378], ["C", "2i", 0.2347, 0.0043, 0.9756], ["C", "2i", 0.2642, 0.991, 0.4457], ["C", "2i", 0.2518, 0.8607, 0.9247], ["C", "2i", 0.2813, 0.1706, 0.9406], ["C", "2i", 0.2905, 0.2872, 0.5263], ["C", "2i", 0.2856, 0.509, 0.6212], ["C", "2i", 0.3174, 0.8847, 0.8408], ["C", "2i", 0.3438, 0.1974, 0.8565], ["C", "2i", 0.3491, 0.7331, 0.7908], ["C", "2i", 0.3615, 0.0532, 0.807], ["H", "2i", 0.1349, 0.5707, 0.1091], ["H", "2i", -0.1372, 0.8842, 0.8142], ["H", "2i", 0.0397, 0.5386, 0.2127], ["H", "2i", 0.2043, 0.3357, 0.3342], ["H", "2i", 0.1382, 0.4452, 0.4627], ["H", "2i", 0.1862, 0.9868, 0.0413], ["H", "2i", 0.3117, 0.6528, 0.233], ["H", "2i", 0.2478, 0.7416, 0.37], ["H", "2i", 0.2182, 0.7307, 0.9515], ["H", "2i", 0.3009, 0.9572, 0.519], ["H", "2i", 0.2836, 0.6022, 0.8164], ["H", "2i", 0.3775, 0.3273, 0.8296], ["H", "2i", 0.4865, 0.2253, 0.1957], ["H", "2i", 0.5919, 0.9273, 0.2593], ["O", "2i", 0.1527, 0.8065, 0.181], ["O", "2i", 0.2253, 0.3036, 0.0723], ["O", "2i", 0.2819, 0.46, 0.9558], ["N", "2i", 0.2273, 0.425, 0.5238], ["N", "2i", 0.2616, 0.3213, -0.0071], ["N", "2i", 0.3855, 0.2918, 0.6196], ["N", "2i", 0.3819, 0.4323, 0.6801], ["S", "2i", 0.2314, 0.6902, 0.6555]], "relaxed_in": "r²SCAN+rVV10", "starting_structure": "a measured one from the Crystallography Open Database"}, "values": {"r²SCAN_gap_without_the_coupling_eV": 1.55, "r²SCAN_gap_with_the_coupling_eV": 1.55, "valence_top_at": "zone-boundary point k = (0.5, 0, 0)", "conduction_bottom_at": "zone-boundary point k = (0.5, 0, 0)", "valence_spin_splitting_meV": 0, "valence_spin_splitting_coefficient_α_eV_Å": 0, "conduction_spin_splitting_meV": 0, "conduction_spin_splitting_coefficient_α_eV_Å": 0}, "ground_state": {"method": "r²SCAN+rVV10", "program": "dft", "energy_above_hull_meV_per_atom": 328, "magnetic_order": "none"}, "notes_on_the_results": {"notes": ["Without the coupling, neither edge is a threefold level that lies clear of the other bands, so no split-off energy is given.", "The remaining notes are on the crystal's structure and ground state.", "The crystal's relaxation moved far from the starting structure.", "Its volume ends 6% smaller and its cell's c ends 13% longer than in the measured structure from which it began. The calculation leaves out thermal and zero-point expansion.", "In our tests on crystals of molecules, so narrow a gap in r²SCAN+rVV10 was typically 25 to 40% narrower than HSE06's, which may itself be too narrow."]}, "run_times": {"this_property": ["r²SCAN single point, 2 runs (76 atoms): 14 s (18 k-points) and 55 s (75 k-points) on 16 vCPUs (Intel Xeon).", "r²SCAN single point with band energies, 2 runs (76 atoms, 18 k-points): 23 s (bands at 15 k-points) and 33 s (bands at 65 k-points) on 16 vCPUs (Intel Xeon).", "r²SCAN+SOC single point with band energies (76 atoms, 18 k-points, with a search for the band edges over many further k-points): 52 s on 16 vCPUs (Intel Xeon).", "Together these used 47 vCPU-minutes."]}}